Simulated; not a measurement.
{"material": "amorphous SiO₂/largely crystalline HfO₂ with an oxide layer of 75% Sn and 25% Tm", "family": "dipole layers between amorphous silica and largely crystalline hafnia", "design": {"dopant": "Sn", "codopant": "Tm", "share": 25}, "added_cations_1e14_per_cm2": {"Sn": 5.44, "Tm": 1.81}, "method": "Learned potentials made this structure. NEP89 quenched the two films, and PET-MAD relaxed them, and then, with every mass set to 25 u, melted the middle of the stack at 5000 K, held it at 3200 K for 4.5 ps, cooled it to 1400 K in 9 ps and then to 100 K, and relaxed it. r²SCAN in our DFT code at 500 eV (PAW, Γ point, dipole correction) then relaxed it for up to 12 steps, towards 0.12 eV/Å. Atoms tagged 0 stayed where the potentials put them, and those tagged 2 moved as one body. The undoped stacks' and crystalline oxides' values were calculated beforehand in our DFT code, with the same PAW files. A threshold shift is the vacuum step of a blank, which is the same stack with a layer of HfO₂, less this stack's. The learned potential is poor for open 4f shells, so it melted Lu in place of Tm, and only the DFT relaxation tells the two apart. There Tm is trivalent, with its 4f electrons held in the core, so their levels are left out of the gap.", "check_against_measurements": "This method missed its check: for six elements, differences between mean shifts were 0.32 V off, where 0.25 was allowed and predicting no change gives 0.44. That supports a large change's direction, and not its size. The other quantities are unchecked. No measured shift was compared for Sn. No measured shift was compared for Tm.", "limits": "There is no silicon channel, gate metal or fixed charge, and the layer was put at the interface by hand. The potentials have no explicit long-range electrostatics. PET-MAD's energies favour large dipoles more than r²SCAN's do, so it probably exaggerates differences between layers. The slab's free faces can set its gap. The melt's height is fixed by an assumed volume for each oxide, which the added thickness mostly repeats.", "note": "This is one small glass. Its step scatters from glass to glass by 0.6 to 1.2 V, depending on the layer, so only the mean of many is a prediction. A state's shares are as our DFT code divides it among the atoms, and another division would give other shares.", "caution": "Some of these results are doubtful; see the notes after them.", "zero_of_the_shifts": "The blank only adds HfO₂ to HfO₂, which should shift nothing, yet its vacuum step lies 0.26 ± 0.05 V from that of the stack with no layer, for an unknown cause. So the zero of these shifts is unsure by about that much, and those from the blank were mostly more negative than the measured ones. This layer's mean shift is negative from the blank and positive from the stack with no layer, so the calculation doesn't show which way it moves a threshold.", "threshold_shift_of_all_cells_V": {"mean": -0.07, "standard_error": 0.075, "cells": 117, "mean_from_the_stack_with_no_layer": 0.19}, "r2SCAN": {"vacuum_step_hafnia_less_silica_eV": -1.268, "slab_gap_eV": 2.848, "highest_filled_state_shares": {"Si": 0.0, "O": 0.95, "Hf": 0.05, "Sn": 0.0, "Tm": 0.0}, "lowest_empty_state_shares": {"Si": 0.04, "O": 0.59, "Hf": 0.04, "Sn": 0.31, "Tm": 0.02}, "threshold_shift_V": -1.037, "largest_force_left_eV_per_angstrom": 0.112, "dopants": {"Sn": {"effective_coordination_number": 5.26, "oxygen_bond_angstrom": 2.04, "share_of_its_oxygens_on_Si": 0.41, "share_of_its_oxygens_on_Hf": 0.66}, "Tm": {"effective_coordination_number": 4.81, "oxygen_bond_angstrom": 2.19, "share_of_its_oxygens_on_Si": 0.89, "share_of_its_oxygens_on_Hf": 0.22}}, "Si_O_Si_bridges": 38, "oxygens_on_one_Si": 20, "O_O_bonds": 0}, "structure_from_the_learned_potentials": {"cell_angstrom": [10.5, 10.5, 29.0], "elements": "Si O Si Si Si O O Si O O Si O O O O O Si O Si O O O O Si O Si Si O O O O Si O O O Si Si Si O O O Si Si Si Si O Si O O O O O O Si O O Si O O O O O O O O O Si O O Si O O Hf Hf O O O O Hf O Hf O O O O O O O Hf O O O O Hf Hf O O O Hf Hf O O Hf Hf O O O Hf O O O O O O O Hf Hf O Hf O O O O O O O O Hf O Hf O Hf Hf O O Hf O Hf O Hf O Hf Hf O O O O O O O O Sn Tm O O O Sn O O Sn Sn O O Sn O Sn Tm", "tags": "00010100000110000111010101100011010000111011011010101100001101001110101121222121112211121121222212212221221122112221221111221112121121122122111111111111111111111111111", "positions_angstrom": [[4.517, 4.554, 6.042], [3.075, 4.313, 6.735], [4.161, 9.939, 6.059], [10.396, 7.827, 11.942], [8.043, 7.101, 6.124], [4.384, 0.462, 10.055], [4.951, 3.144, 5.385], [3.866, 0.668, 8.54], [1.1, 3.578, 8.402], [8.564, 9.489, 8.49], [5.426, 1.963, 6.402], [9.262, 0.746, 10.383], [0.379, 1.733, 12.152], [9.339, 2.092, 8.13], [1.422, 2.11, 6.294], [8.844, 5.83, 5.528], [1.598, 0.598, 6.875], [10.132, 10.363, 16.597], [1.408, 2.249, 13.267], [10.043, 8.776, 10.65], [9.036, 8.365, 6.186], [4.087, 5.54, 11.375], [6.899, 2.22, 6.968], [10.037, 4.349, 14.215], [2.257, 0.732, 8.354], [7.974, 6.229, 12.953], [8.843, 9.716, 10.082], [7.51, 6.721, 7.622], [4.508, 1.939, 7.756], [8.569, 0.456, 6.233], [3.022, 9.195, 13.494], [1.77, 8.404, 14.148], [5.689, 4.797, 7.149], [9.038, 5.157, 18.219], [2.621, 10.382, 5.839], [6.006, 6.187, 7.921], [9.541, 4.578, 6.243], [8.461, 1.982, 6.749], [9.444, 2.918, 14.73], [5.864, 6.093, 9.508], [0.481, 8.706, 13.21], [9.264, 9.726, 7.023], [3.631, 4.243, 15.517], [5.397, 6.359, 11.04], [1.624, 3.633, 6.849], [5.391, 0.242, 12.803], [8.776, 9.956, 15.776], [5.227, 0.574, 5.587], [6.674, 5.868, 12.032], [0.638, 4.596, 5.984], [2.328, 3.314, 15.63], [5.017, 7.252, 7.2], [1.499, 1.149, 14.482], [8.345, 1.87, 14.064], [9.304, 4.631, 7.877], [4.519, 5.859, 5.051], [5.155, 7.275, 5.574], [0.322, 10.137, 7.068], [8.881, 7.392, 12.395], [6.891, 2.255, 14.733], [6.736, 7.377, 5.19], [5.048, 7.931, 11.267], [4.384, 8.617, 5.152], [4.37, 9.854, 7.698], [0.91, 6.618, 11.696], [9.722, 3.327, 10.363], [9.521, 2.004, 11.318], [8.979, 3.137, 5.727], [2.068, 6.77, 14.293], [10.008, 3.449, 8.762], [2.945, 2.209, 12.725], [7.435, 9.473, 10.816], [3.61, 3.011, 22.429], [0.308, 9.239, 18.171], [8.853, 1.6, 21.944], [3.612, 1.638, 23.903], [1.863, 4.129, 22.127], [3.597, 2.866, 20.251], [0.111, 3.014, 22.424], [7.231, 5.502, 20.031], [5.388, 1.483, 19.762], [7.81, 7.403, 17.983], [5.359, 1.6, 21.943], [3.608, 6.898, 23.874], [0.958, 2.33, 17.946], [2.105, 10.415, 17.93], [7.016, 0.263, 19.947], [1.865, 9.385, 22.115], [5.416, 6.521, 19.832], [2.142, 7.773, 18.169], [7.111, 4.459, 23.948], [0.022, 5.465, 20.214], [3.607, 4.456, 23.949], [0.114, 8.269, 22.395], [5.359, 5.607, 23.513], [8.859, 4.126, 22.132], [7.089, 8.039, 20.282], [3.616, 9.695, 23.933], [8.863, 0.344, 23.521], [2.034, 1.506, 16.494], [5.358, 4.126, 22.137], [0.113, 4.459, 23.942], [7.113, 8.265, 22.399], [1.718, 6.58, 19.877], [0.11, 6.898, 23.867], [5.356, 6.854, 21.921], [3.445, 2.209, 17.906], [8.849, 6.712, 19.73], [5.368, 9.383, 22.118], [1.863, 6.858, 21.917], [4.02, 0.784, 15.554], [5.384, 4.876, 18.516], [7.108, 1.641, 23.905], [0.115, 9.696, 23.933], [0.112, 1.64, 23.894], [8.982, 1.028, 19.881], [3.615, 8.266, 22.397], [7.108, 6.899, 23.876], [7.258, 4.027, 18.548], [3.541, 8.046, 20.332], [5.228, 7.932, 18.366], [0.272, 2.652, 20.369], [8.855, 6.855, 21.918], [7.117, 9.696, 23.939], [3.51, 5.598, 19.95], [0.125, 8.007, 20.085], [4.953, 3.405, 15.983], [1.862, 5.607, 23.506], [3.64, 0.235, 20.065], [7.108, 3.012, 22.43], [0.379, 0.165, 19.791], [6.943, 9.226, 18.516], [8.86, 5.606, 23.508], [8.904, 9.723, 18.774], [1.62, 8.605, 15.759], [5.366, 0.344, 23.522], [1.866, 1.602, 21.942], [1.553, 6.649, 16.422], [8.863, 9.384, 22.116], [1.866, 0.344, 23.519], [3.362, 5.464, 16.594], [1.986, 1.417, 19.71], [3.662, 9.205, 18.715], [6.87, 2.867, 20.327], [7.337, 10.388, 16.579], [4.112, 4.824, 14.096], [8.691, 8.393, 15.47], [7.342, 4.83, 16.475], [5.223, 10.469, 18.05], [7.379, 6.363, 14.457], [0.964, 3.886, 13.447], [5.561, 9.78, 11.116], [6.307, 4.429, 14.692], [6.215, 2.317, 18.018], [8.337, 2.142, 12.45], [10.302, 5.458, 15.396], [3.64, 0.542, 13.604], [8.934, 4.877, 13.136], [1.585, 5.027, 18.253], [8.553, 6.54, 16.319], [5.777, 1.348, 16.387], [10.336, 7.272, 17.345], [8.849, 2.566, 18.599], [10.462, 3.89, 18.824], [8.734, 0.363, 14.412], [3.528, 4.165, 18.51], [2.47, 5.496, 12.592]]}, "structure_after_r2SCAN": {"cell_angstrom": [10.5, 10.5, 29.0], "elements": "Si O Si Si Si O O Si O O Si O O O O O Si O Si O O O O Si O Si Si O O O O Si O O O Si Si Si O O O Si Si Si Si O Si O O O O O O Si O O Si O O O O O O O O O Si O O Si O O Hf Hf O O O O Hf O Hf O O O O O O O Hf O O O O Hf Hf O O O Hf Hf O O Hf Hf O O O Hf O O O O O O O Hf Hf O Hf O O O O O O O O Hf O Hf O Hf Hf O O Hf O Hf O Hf O Hf Hf O O O O O O O O Sn Tm O O O Sn O O Sn Sn O O Sn O Sn Tm", "tags": "00010100000110000111010101100011010000111011011010101100001101001110101121222121112211121121222212212221221122112221221111221112121121122122111111111111111111111111111", "positions_angstrom": [[4.517, 4.554, 6.042], [3.075, 4.313, 6.735], [4.161, 9.939, 6.059], [10.2, 7.956, 11.867], [8.043, 7.101, 6.124], [4.332, 0.481, 10.066], [4.951, 3.144, 5.385], [3.866, 0.668, 8.54], [1.1, 3.578, 8.402], [8.564, 9.489, 8.49], [5.426, 1.963, 6.402], [8.895, 0.878, 10.382], [0.138, 1.769, 12.114], [9.339, 2.092, 8.13], [1.422, 2.11, 6.294], [8.844, 5.83, 5.528], [1.598, 0.598, 6.875], [9.751, 10.583, 16.468], [1.153, 2.375, 13.198], [9.942, 8.995, 10.647], [9.036, 8.365, 6.186], [3.89, 5.559, 11.237], [6.899, 2.22, 6.968], [9.817, 4.498, 14.176], [2.257, 0.732, 8.354], [7.791, 6.336, 12.848], [8.672, 9.81, 10.069], [7.51, 6.721, 7.622], [4.508, 1.939, 7.756], [8.569, 0.456, 6.233], [2.731, 9.349, 13.34], [1.513, 8.557, 14.063], [5.689, 4.797, 7.149], [8.666, 5.487, 18.089], [2.621, 10.382, 5.839], [6.006, 6.187, 7.921], [9.541, 4.578, 6.243], [8.461, 1.982, 6.749], [9.211, 3.075, 14.703], [5.828, 6.116, 9.506], [0.169, 8.794, 13.194], [9.264, 9.726, 7.023], [3.353, 4.474, 15.412], [5.23, 6.363, 10.992], [1.624, 3.633, 6.849], [5.188, 0.299, 12.817], [8.406, 10.186, 15.637], [5.227, 0.574, 5.587], [6.438, 5.847, 12.052], [0.638, 4.596, 5.984], [2.051, 3.549, 15.442], [5.017, 7.252, 7.2], [1.216, 1.319, 14.438], [8.083, 2.094, 13.985], [9.304, 4.631, 7.877], [4.519, 5.859, 5.051], [5.155, 7.275, 5.574], [0.322, 10.137, 7.068], [8.67, 7.439, 12.154], [6.633, 2.51, 14.624], [6.736, 7.377, 5.19], [4.891, 7.932, 11.275], [4.384, 8.617, 5.152], [4.37, 9.854, 7.698], [0.75, 6.786, 11.604], [9.645, 3.405, 10.336], [9.296, 2.116, 11.289], [8.979, 3.137, 5.727], [1.799, 6.928, 14.221], [10.008, 3.449, 8.762], [2.69, 2.328, 12.646], [7.252, 9.427, 10.723], [3.211, 3.389, 22.301], [-0.08, 9.56, 18.072], [8.454, 1.978, 21.816], [3.213, 2.017, 23.775], [1.463, 4.507, 21.999], [3.184, 3.231, 20.131], [-0.288, 3.393, 22.296], [6.861, 5.833, 19.903], [5.006, 1.826, 19.629], [7.462, 7.734, 17.859], [4.959, 1.979, 21.815], [3.208, 7.277, 23.746], [0.607, 2.672, 17.794], [1.719, 10.729, 17.824], [6.617, 0.593, 19.828], [1.466, 9.764, 21.987], [5.051, 6.853, 19.722], [1.778, 8.075, 18.063], [6.711, 4.838, 23.819], [-0.367, 5.805, 20.077], [3.208, 4.835, 23.821], [-0.286, 8.647, 22.267], [4.959, 5.985, 23.385], [8.46, 4.504, 22.004], [6.702, 8.375, 20.153], [3.217, 10.073, 23.805], [8.464, 0.723, 23.393], [1.731, 1.796, 16.407], [4.959, 4.505, 22.009], [-0.287, 4.837, 23.814], [6.714, 8.644, 22.271], [1.337, 6.919, 19.769], [-0.29, 7.277, 23.739], [4.957, 7.232, 21.793], [3.123, 2.54, 17.797], [8.465, 7.042, 19.621], [4.968, 9.762, 21.99], [1.463, 7.237, 21.789], [3.738, 1.0, 15.454], [5.01, 5.194, 18.409], [6.708, 2.019, 23.776], [-0.285, 10.075, 23.805], [-0.287, 2.018, 23.766], [8.574, 1.362, 19.773], [3.215, 8.645, 22.269], [6.708, 7.277, 23.748], [6.881, 4.354, 18.408], [3.136, 8.414, 20.209], [4.852, 8.251, 18.257], [-0.088, 3.029, 20.238], [8.455, 7.234, 21.79], [6.718, 10.074, 23.81], [3.136, 5.957, 19.829], [-0.265, 8.354, 19.948], [4.671, 3.612, 15.817], [1.463, 5.985, 23.378], [3.26, 0.59, 19.929], [6.708, 3.391, 22.302], [-0.018, 0.526, 19.672], [6.567, 9.55, 18.39], [8.461, 5.985, 23.38], [8.518, 10.069, 18.665], [1.386, 8.832, 15.653], [4.966, 0.723, 23.394], [1.467, 1.981, 21.814], [1.234, 6.891, 16.344], [8.463, 9.762, 21.988], [1.466, 0.723, 23.391], [3.045, 5.66, 16.506], [1.594, 1.76, 19.612], [3.286, 9.537, 18.59], [6.474, 3.212, 20.195], [6.976, 10.652, 16.433], [3.863, 5.102, 14.013], [8.304, 8.632, 15.333], [6.973, 5.136, 16.354], [4.858, 10.793, 17.922], [7.196, 6.583, 14.326], [0.692, 4.009, 13.327], [5.423, 9.784, 11.171], [6.025, 4.688, 14.501], [5.901, 2.614, 17.884], [8.113, 2.398, 12.382], [10.057, 5.618, 15.339], [3.4, 0.669, 13.524], [8.727, 5.001, 13.084], [1.224, 5.359, 18.142], [8.229, 6.81, 16.225], [5.47, 1.637, 16.26], [9.995, 7.561, 17.19], [8.484, 2.897, 18.486], [10.092, 4.219, 18.674], [8.409, 0.56, 14.258], [3.154, 4.498, 18.416], [2.264, 5.618, 12.497]]}, "notes_on_the_results": {"known_limit": "Where our DFT code holds a lanthanide's 4f shell in the core, it uses pslibrary's PAW files with an added f projector. That projector was set by agreement with VASP, so a repeat in VASP isn't wholly independent. "}, "run_times": ["melt and quench of 2 cells with the learned potential PET-MAD, 64 runs (167 atoms): 2,134 to 5,450 s each on 4 vCPUs (AMD EPYC, Intel Xeon).", "r²SCAN relaxation in our DFT code, 127 runs (167 atoms): 148 to 1,973 s each on 16 vCPUs (AMD EPYC, Intel Xeon).", "HSE06 single point in our DFT code, 4 runs (167 atoms): 492 to 807 s each on 16 vCPUs (AMD EPYC)."]}